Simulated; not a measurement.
{"formula": "Rb2HgZrCl6", "space_group": "R-3", "property": "electric field gradients and quadrupole couplings", "method": {"name": "r²SCAN+rVV10", "program": "dft", "known_error": "These runs use's own PAW data, which differ from the ground state's."}, "notes": ["The gradients are for atoms at rest. Vzz is the tensor's principal value of largest size. A coupling is the size of eQVzz/h, for the isotope's tabulated quadrupole moment Q (Stone, IAEA, INDC(NDS)-0833, 2021).", "Spin–orbit coupling is left out, which can move the gradients at and beside Hg. In our tests it moved some heavy elements' by next to nothing, and Bi's in Bi₂Se₃ by over half.", "We haven't compared a gradient at Hg with measurement, so the known error doesn't cover it.", "The remaining notes are on the crystal's structure and ground state.", "The gap of a halide in r²SCAN+rVV10 is typically 25 to 35% too narrow, by our tests."], "caution": "The crystal's structure or ground state is in some doubt; see the notes after the results.", "structure": {"cell": {"a": 8.32, "c": 16.011}, "sites": [["Rb", "6c", 0, 0, 0.2348], ["Hg", "3a", 0, 0, 0], ["Zr", "3b", 0, 0, 0.5], ["Cl", "18f", 0.0192, 0.2525, 0.5887]], "relaxed_in": "r²SCAN+rVV10", "starting_structure": "a calculated one from the Alexandria database"}, "values": {"sites": {"Rb": {"Vzz_1e21_V_per_m2": 0.73, "asymmetry": 0.0, "isotope": "87Rb", "quadrupole_coupling_size_MHz": 2.37, "highest_NQR_line_MHz": 1.18}, "Hg": {"Vzz_1e21_V_per_m2": 8.42, "asymmetry": 0.0, "Vzz_axis": "along c", "isotope": "201Hg", "quadrupole_coupling_size_MHz": 78.7, "highest_NQR_line_MHz": 39.4}, "Zr": {"Vzz_1e21_V_per_m2": 0.68, "asymmetry": 0.0, "isotope": "91Zr", "quadrupole_coupling_size_MHz": 2.91, "highest_NQR_line_MHz": 0.873}, "Cl": {"Vzz_1e21_V_per_m2": 5.08, "asymmetry": 0.29, "isotope": "35Cl", "quadrupole_coupling_size_MHz": 10.0, "highest_NQR_line_MHz": 5.09}}}, "ground_state": {"method": "r²SCAN+rVV10", "program": "dft", "energy_above_hull_meV_per_atom": 103, "magnetic_order": "none"}, "notes_on_the_results": {"notes": ["The remaining notes are on the crystal's structure and ground state.", "The crystal's relaxation moved far from the starting structure.", "The crystal's relaxation began in space group R3 with 10 atoms in the primitive cell, and ended within 0.03 Å of the higher symmetry of space group R-3."]}, "run_times": {"this_property": ["r²SCAN+rVV10 single point with electric field gradients (10 atoms, 162 k-points): 20 s on 4 vCPUs (Intel Xeon)."]}}